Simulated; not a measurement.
{"formula": "CrPt6Ag", "space_group": "P4/mmm", "property": "orbital make-up of the electronic states", "method": {"name": "r²SCAN, with Löwdin's projections of the states", "program": "our DFT code", "known_error": "In our tests on 61 crystals, our DFT code and VASP agreed within 0.05 eV on a centre and 1 point on a share nine times in ten, but another choice of orbitals often changes a share by 10 to 60% of itself, and typically moves a centre by 0.1 eV, or by 0.3 for an early metal's d and 0.7 for a metal's p."}, "notes": ["Our DFT code projects the states on free atoms' orbitals, made orthogonal by Löwdin's method, and our own script averages over energy, so counts and shares are approximate.", "A shell's centre is the mean energy of the middle 80% of its filled states, over all its element's atoms, and its marks are the means around their 10% and 90% points. Its count includes its share of the bonds, so a formally empty shell has one too.", "Energies are from the Fermi level, and states are counted down to −12 eV, or −17 for Cr 3d. A shell may have gaps between its marks, so its centre is a mean and needn't be a level. Weight in a distant band can pull a mark far out, and the centre too.", "Densities of states are of both spins, and are converged to about 5%, except beside narrow peaks and in dips. Those at the Fermi level are averaged over about 0.1 eV, so beside a steep edge they take in its tail.", "The rest of the states lies in shells that aren't named, such as most elements' outer s, or in no orbital, as between the atoms. Most metals' empty p shells aren't projected on, so their neighbours' counts and shares take in part of that weight.", "These states are calculated without spin–orbit coupling, which would split Pt 5d.", "The remaining notes are on the crystal's structure and ground state.", "r²SCAN puts the magnetic metals Cr, Fe and Co too low in energy beside many of their compounds, so one that has been made can seem unstable, most of all where that element is among its competing phases.", "r²SCAN can give a metal moments that are too large, or that the real one lacks, and can choose the wrong order."], "structure": {"cell": {"a": 3.934, "c": 7.855}, "sites": [["Cr", "1a", 0, 0, 0], ["Pt", "1c", 0.5, 0.5, 0], ["Pt", "1d", 0.5, 0.5, 0.5], ["Pt", "4i", 0, 0.5, 0.2405], ["Ag", "1b", 0, 0, 0.5]], "relaxed_in": "r²SCAN", "starting_structure": "a calculated one from the Alexandria database"}, "values": {"filled_shells": {"Cr 3d": {"electrons_per_atom": 4.9, "centre_eV": -2.29, "lower_mark_eV": -5.4, "upper_mark_eV": -0.4}, "Pt 5d": {"electrons_per_atom": 9.0, "centre_eV": -3.38, "lower_mark_eV": -6.0, "upper_mark_eV": -0.9}, "Ag 4d": {"electrons_per_atom": 9.8, "centre_eV": -4.46, "lower_mark_eV": -6.2, "upper_mark_eV": -1.9}}, "states_at_the_fermi_level_per_eV_per_atom": 0.97, "mean_states_per_eV_per_atom_in_ranges_from_the_fermi_level": {"−1.5 to 0 eV": 1.11, "−0.3 to 0 eV": 0.98, "0 to 0.3 eV": 1.11, "0 to 1.5 eV": 0.5}, "shares_at_the_fermi_level_percent": {"Pt 5d": 76, "Cr 3d": 15, "Ag 4d": 2, "the rest": 8}, "states_at_the_fermi_level_per_eV_per_atom_of_its_element": {"Cr 3d": 1.13, "Pt 5d": 0.99, "Ag 4d": 0.12}}, "ground_state": {"method": "r²SCAN", "program": "our DFT code", "energy_above_hull_meV_per_atom": 22, "magnetic_order": "antiferromagnetic"}, "notes_on_the_results": {"notes": ["Within 1.5 eV of the Fermi level the density of states, per eV and atom and averaged over about 0.1 eV, is highest (1.64) at the lower end of that range. Within 1.5 eV of the Fermi level it is lowest (0.14) at the upper end of that range."]}, "run_times": {"this_property": ["Our DFT code, r²SCAN single point with density of states (16 atoms, 243 k-points, 1,445-point k-mesh for the density of states, spin-polarised): 46 s on 16 vCPUs (AMD EPYC)."]}}